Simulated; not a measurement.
{"formula": "Na2Nb3F9", "space_group": "C2/m", "property": "orbital make-up of the electronic states", "method": {"name": "r²SCAN, with Löwdin's projections of the states", "program": "our DFT code", "known_error": "In our tests on 61 crystals, our DFT code and VASP agreed within 0.05 eV on a centre and 1 point on a share nine times in ten, but another choice of orbitals often changes a share by 10 to 60% of itself, and typically moves a centre by 0.1 eV, or by 0.3 for an early metal's d and 0.7 for a metal's p."}, "notes": ["Our DFT code projects the states on free atoms' orbitals, made orthogonal by Löwdin's method, and our own script averages over energy, so counts and shares are approximate.", "A shell's centre is the mean energy of the middle 80% of its filled states, over all its element's atoms, and its marks are the means around their 10% and 90% points. Its count includes its share of the bonds, so a formally empty shell has one too.", "What a shell has below the lowest energy that is counted, as in the 2s bands of N, O and F, is left out, so its count can be short.", "Energies are from the valence-band top, and states are counted down to −12 eV. A shell may have gaps between its marks, so its centre is a mean and needn't be a level. Weight in a distant band can pull a mark far out, and the centre too.", "The shares of the highest filled and the lowest empty state are means over any states that are degenerate with them. Those within 0.3 eV can differ, since a flatter band nearby can outweigh that state.", "The rest of the states lies in shells that aren't named, such as most elements' outer s, or in no orbital, as between the atoms. Most metals' empty p shells aren't projected on, so their neighbours' counts and shares take in part of that weight.", "The remaining notes are on the crystal's structure and ground state.", "The gap of a halide in r²SCAN is typically 25 to 35% too narrow, by our tests."], "values": {"filled_shells": {"Nb 4d": {"electrons_per_atom": 3.2, "centre_eV": -3.28, "lower_mark_eV": -7.9, "upper_mark_eV": -0.7}, "F 2p": {"electrons_per_atom": 5.6, "centre_eV": -6.47, "lower_mark_eV": -7.9, "upper_mark_eV": -4.9}}, "shares_within_0.3_eV_of_the_valence_band_top_percent": {"Nb 4d": 68, "F 2p": 26, "the rest": 6}, "shares_within_0.3_eV_of_the_conduction_band_bottom_percent": {"Nb 4d": 87, "F 2p": 10, "the rest": 2}, "shares_of_the_highest_filled_state_percent": {"Nb 4d": 71, "F 2p": 25, "the rest": 4}, "shares_of_the_lowest_empty_state_percent": {"Nb 4d": 83, "F 2p": 11, "the rest": 6}}, "structure": {"cell": {"a": 8.434, "b": 13.639, "c": 8.345, "beta": 120.1}, "sites": [["Na", "8j", 0.1572, 0.1464, 0.3385], ["Nb", "4i", 0.3152, 0, 0.0777], ["Nb", "8j", 0.1355, 0.3996, 0.1819], ["F", "4g", 0, 0.2828, 0], ["F", "4i", 0.156, 0, 0.2052], ["F", "4i", 0.2127, 0, 0.6004], ["F", "8j", 0.0513, 0.3898, 0.7227], ["F", "8j", 0.1559, 0.1103, 0.8862], ["F", "8j", 0.2129, 0.204, 0.6208]], "relaxed_in": "r²SCAN", "starting_structure": "a calculated one from the Alexandria database"}, "ground_state": {"method": "r²SCAN", "program": "our DFT code", "energy_above_hull_meV_per_atom": 14, "magnetic_order": "none"}, "run_times": {"this_property": ["Our DFT code, r²SCAN single point with density of states (28 atoms, 4×4×4 k-mesh, 648-point k-mesh for the density of states): 36 s on 16 vCPUs (AMD EPYC)."]}}